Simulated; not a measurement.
{"formula": "K3AuBr2", "space_group": "I4/mmm", "property": "band gap", "method": {"name": "HSE06, without phonons or spin–orbit coupling, but for the values that name the coupling", "program": "dft", "known_error": "In our tests on 150 semiconductors to which it gave 1 to 4 eV, HSE06 missed the measured gap by 0.3 eV on average, and was up to about 1 eV too narrow in ionic ones."}, "notes": ["The change that spin–orbit coupling makes to the gap is from HSE06 made self-consistent with it.", "In our tests on 16 gaps under 4 eV, HSE06 with the coupling was 0.2 eV narrower than measured on average, and it can be 1 eV narrower in an ionic crystal.", "Coordinates of k are in the reciprocal axes of the conventional cell."], "values": {"band_gap_eV": 3.5, "gap_type": "indirect", "valence_top_at": "zone-boundary point k = (0.5, 0.5, 0.5)", "conduction_bottom_at": "zone-boundary point k = (0.5, 0, 0.5)", "least_direct_gap_eV": 3.6, "least_direct_gap_at": "zone-boundary point k = (0.5, 0, 0.5)", "band_gap_with_spin_orbit_eV": 3.44, "least_direct_gap_with_spin_orbit_eV": 3.53}, "structure": {"cell": {"a": 4.632, "c": 19.678}, "sites": [["K", "2a", 0, 0, 0], ["K", "4e", 0, 0, 0.3323], ["Au", "2b", 0, 0, 0.5], ["Br", "4e", 0, 0, 0.1663]], "relaxed_in": "r²SCAN+rVV10", "starting_structure": "a calculated one from the Alexandria database"}, "ground_state": {"method": "r²SCAN+rVV10", "program": "dft", "energy_above_hull_meV_per_atom": 49, "band_gap_eV": 3.3, "band_gap_with_spin_orbit_eV": 3.22, "magnetic_order": "none"}, "run_times": {"this_property": ["HSE06 single point with band energies, 2 runs (6 atoms, 25 k-points): 8 s (bands at 2 k-points) and 9 s (bands at 4 k-points) on 16 vCPUs (Intel Xeon).", "HSE06+SOC single point with band energies (6 atoms, 25 k-points, bands at 2 k-points): 21 s on 16 vCPUs (AMD EPYC).", "Together these used 10 vCPU-minutes."]}}